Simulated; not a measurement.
{"title": "Selective deposition: binding and first reactions of CoCp₂ [bis(cyclopentadienyl)cobalt] on bare TiN(100)", "notation": "A star marks what is bound to the surface. Cp is cyclopentadienyl.", "series": [{"series": "Selective deposition: CoCp₂ [bis(cyclopentadienyl)cobalt] on each surface", "what_changes": "the surface"}, {"series": "Selective deposition: each precursor on bare TiN(100)", "what_changes": "the precursor"}], "method": {"slab": "The slab was cut from the bulk crystal, with 4 atomic layers. The lowest 2 are held at the bulk's places. For this record DFT relaxed all but the 52 held atoms of the slab's 104 (Ti₅₂N₅₂), in a periodic cell of 10.77 by 10.77 Å at 90° (1.16 nm²) that is 27.5 Å high.", "dft": "Plane-wave PAW DFT in our DFT code, with a cutoff of 510 eV (around which the plane waves fade out), a 3×3 mesh of k-points centred on Γ, Gaussian smearing of 0.2 eV and a dipole correction. Each gas is one molecule in a box, at the same cutoff. Structures were converged on r²SCAN+rVV10's own forces, to 0.03 eV/Å unless a doubt says otherwise, by our optimiser, in which a learned potential only chooses the next point. Each energy is then a single point with a search for lower electronic states, magnetic ones included. The values in optB88-vdW, rev-vdW-DF2 and RPBE are such single points on r²SCAN+rVV10's structures, and not those methods' own minima or saddles. RPBE has no dispersion term, so can put a state that dispersion binds, as it does a large adsorbed molecule, far too high.", "search_for_poses": "Poses of the whole molecule were proposed by the learned potential PET-MAD-S 1.6.0 and another learned potential, from 240 starts and by brief heating. DFT relaxed 6 of the lowest. The bound state is the lowest that stayed whole, of those and of the reactions' own starts, and a lower one may exist.", "search_for_reactions": "The sorts of reaction were chosen by rule, from the molecule's groups and the face's sites. Each was searched with the potential PET-MAD (PET-MAD-S 1.6, learned from r²SCAN without spin), with D3(BJ) added, from many docked starts at a few sites of each kind and from the lowest poses, by climbing from half-made bonds and by driving them. DFT followed the likeliest paths of the likeliest sorts, going by their tops and by how firmly their products are held. A product is its own path's, and a lower one may lie at another site. A saddle has a negative curvature in DFT, and was followed down on both sides. No barrier was searched for between the gas, the bound state and a path's own start. A lower path, or another reaction altogether, may exist.", "warnings": "The optimiser's points go through the program's interface for dynamics, which can warn of a trajectory's energy whenever the search jumps to an unrelated structure. A real change of electronic state at a given structure shows against its single point, and is then listed as a doubt.", "states": "All of these are r²SCAN+rVV10's, unless a key names another method. An atom's number is its place in the cell, and a bonded neighbour is any atom within about 1.3 times the sum of the covalent radii, which at a saddle can be a mere contact. An imaginary wavenumber is from DFT's curvature along a direction that the optimiser's model gave, so its size is a lower limit. Atoms' moments are Hirshfeld's. Where a molecule has no bound empty level, its LUMO is a state of its box. A d band's centre is taken from 10 eV below the Fermi level to 5 eV above. The dipole is the whole cell's, and is positive where its positive end is on top. Lists of vibrations hold the other atoms still, and so can give a smaller imaginary one. Positions are those of the molecule and the atoms that hold it, with the vacuum along +z."}, "known_errors": ["This method's transition states missed our check against measurements: r²SCAN+rVV10 put 18 of 19, mostly of small molecules on silicon and metals, lower against the gas than experiments do, and was off by 0.38 eV on average (76% of their mean size, or 3.7 decades in a rate at 250 °C), and rev-vdW-DF2 by 0.30 eV (59%). A second check judged r²SCAN+rVV10's mean errors by pass marks that we fixed beforehand. Its measurements are mostly of small molecules, and its desorptions mostly of weakly bound ones, near 200 K. The 55 free-energy barriers to desorption from metals were 22% off, mostly too high, which passes, but is no better than guessing one value for all (rev-vdW-DF2 was 30% off, mostly too low, and misses). Without Au and Ag r²SCAN+rVV10's error is 32%, which would miss. The 31 on bare oxides and graphite were 18% off, which passes (rev-vdW-DF2 was 29% off, and misses). The 20 prefactors of desorption were 1.5 decades off, mostly too high, which only just passes, but is no better than guessing one value for all. The 16 free-energy barriers to a first reaction on metals were 26% off, mostly too low, which misses (rev-vdW-DF2 was 26% off, mostly too low, and misses). The 14 free-energy barriers to a layer's decomposition on metals were 51% off, mostly too high, which misses, and is no better than guessing one value for all (rev-vdW-DF2 was 50% off, and misses). The worst was four times too high, in a perfect layer that left its fragments no free site, and 3 more layers gave no value. The 10 chances that a precursor reacts at a collision were 4.2 decades off, too high in 8, which misses, and is no better than guessing one value for all (rev-vdW-DF2 was 4.0 decades off, too high in 8, and misses). About half of those references are our estimates from the dose that saturates a face, whereas the calculation is for its best site. The 12 chances that H₂ or CH₄ reacts at a collision with a metal were 1.6 decades off, too high in 12, which passes (rev-vdW-DF2 was 1.0 decades off, too high in 10, and passes). The 43 full layers' densities were 27% off, which misses. On metals the outcome was right for 42 of 43 molecules that react on heating, and 18 of 27 that leave whole, which misses. Another 5 of its slowest cases hadn't ended. No rate was checked for a precursor of Mo, Ru or Hf, on a native oxide, or for any precursor on a layer.", "In r²SCAN+rVV10, 39 bound states moved by 0.02 eV on average (1% of the binding), and by 0.2 eV at most. The tops of 34 fastest reactions moved by 0.11 eV (11% of the barrier): four were lower by 0.1 to 0.5 eV, and three were higher, the worst by 0.8 and 1.2 eV. Once a slower reaction's top fell by 0.5 eV, which made it the fastest. Both searches share their potentials and their rules for sites, so they can miss the same path.", "Four cases with cobalt's spin, three of them on its oxide, were repeated in VASP as r²SCAN+rVV10 single points. Of their 14 energies, 12 agree within 0.03 eV (by 1% of their mean size, on average). The other two are 0.4 and 1.1 eV higher in VASP (32% and 24%), which kept another spin in the first, and probably another electronic state in the second. Two repeats on the metal didn't finish.", "Outside the rates, energies are electronic ones, extrapolated to no smearing, with no zero-point, thermal or entropy terms and no spin–orbit coupling. They hold for this slab and coverage, and the slab's size wasn't varied for this case.", "The face is one ideal slab, without steps, defects or impurities other than any that its description names, and it carries one such molecule in each cell.", "These are calculated steps on ideal slabs, and no forecast of whether or where a film grows, even where the methods agree. A rule that we built on such steps called 22 of 50 published cases of selective deposition rightly (44%), where always saying “no selectivity” gets 25."], "binding": {"value": {"quantity": "adsorption energy, which is negative where it binds. With its sign turned it's the barrier to desorption, if none lies in the way of adsorption", "eV": {"r²SCAN+rVV10": -0.98, "optB88-vdW": -0.93, "rev-vdW-DF2": -0.79, "RPBE": 0.28}, "agreement": "The slab's 3 methods with dispersion agree on the sign, and span 0.19 eV, or 19% of r²SCAN+rVV10's value. RPBE, without dispersion, has the opposite sign to r²SCAN+rVV10."}, "relaxed_poses_above_the_lowest_in_r²SCAN+rVV10_eV": "0.00, 0.00, 0.00, 0.00, 0.01, 0.36. These are the relaxations' own energies, before any search for a lower magnetic state.", "held_by": "no bond or hydrogen bond, going by distances", "shortest_distances_Å": {"its C to the face's Ti": 2.74}, "its_most_stretched_bond": "Co–C, by 4%", "states": {"the surface alone": {"bonded_neighbours_Å": {"Ti79": "N66 2.00, N104 2.12, N101 2.12, N92 2.12, N102 2.12", "Ti80": "N67 2.00, N92 2.12, N102 2.12, N93 2.12, N94 2.12"}, "bader_charges_e": {"Ti79": 1.84, "Ti80": 1.84}, "work_function_eV": 2.79, "d_band_centres_from_the_fermi_level_eV": {"Ti79": 0.6, "Ti80": 0.6}, "dipole_e_Å": -0.14}, "the free molecule": {"bonded_neighbours_Å": {"Co105": "10 C at 2.06 to 2.12", "C116": "H121 1.08, C120 1.41, C117 1.44, Co105 2.09", "C117": "H122 1.08, C118 1.41, C116 1.44, Co105 2.07"}, "bader_charges_e": {"Co105": 0.79, "C116": -0.12, "C117": -0.13}, "moments_muB": {"molecule": 1.0, "Co105": 0.81}, "homo_lumo_gap_eV": {"r²SCAN+rVV10": 0.87}}, "the bound molecule": {"bonded_neighbours_Å": {"Ti79": "N66 2.04, N102 2.10, N92 2.12, N101 2.12, N104 2.14", "Ti80": "N67 2.01, N102 2.11, N94 2.12, N92 2.12, N93 2.13", "Co105": "10 C at 2.10 to 2.16", "C116": "H121 1.08, C120 1.43, C117 1.43, Co105 2.10", "C117": "H122 1.08, C116 1.43, C118 1.43, Co105 2.16"}, "bader_charges_e": {"Ti79": 1.85, "Ti80": 1.85, "Co105": 0.77, "C116": -0.16, "C117": -0.2, "sum over the atoms from the gas": -0.26}, "moments_muB": {"cell": 1.59, "Ti79": 0.05, "Ti80": 0.04, "Co105": 1.17, "C116": -0.01, "C117": 0.04}, "work_function_eV": 3.18, "dipole_e_Å": -0.4}}, "vibrations": {"method": "r²SCAN+rVV10, harmonic, with imaginary wavenumbers written as negative", "moving_atoms": "C10H10Co", "zero_point_energy_less_the_reactants_eV": -0.01, "wavenumbers_per_cm": [3236, 3225, 3223, 3221, 3210, 3206, 3206, 3200, 3194, 3173, 1452, 1435, 1426, 1419, 1354, 1348, 1340, 1323, 1275, 1263, 1130, 1103, 1060, 1056, 1055, 1039, 1022, 1008, 1000, 997, 880, 878, 863, 851, 837, 836, 819, 816, 799, 795, 784, 783, 770, 723, 581, 580, 511, 375, 361, 349, 328, 269, 247, 231, 167, 158, 69, 69, 60, 34, 16, 15, 12]}, "positions_Å": "N66 9.11 8.29 10.25; N67 10.77 10.77 10.25; Ti79 9.11 8.30 12.29; Ti80 10.76 10.77 12.26; N92 11.19 8.69 12.37; N93 12.84 11.18 12.40; N94 10.36 12.85 12.39; N101 7.03 7.86 12.38; N102 8.70 10.36 12.28; N104 9.53 6.21 12.40; Co105 8.80 9.97 16.83; C106 9.38 10.89 18.66; C107 10.04 9.63 18.50; C108 9.05 8.61 18.44; C109 7.78 9.24 18.52; C110 7.98 10.65 18.68; H111 9.86 11.85 18.74; H112 11.11 9.48 18.44; H113 9.23 7.55 18.32; H114 6.82 8.75 18.49; H115 7.21 11.39 18.78; C116 9.96 9.98 15.08; C117 8.99 8.94 14.95; C118 7.70 9.55 15.09; C119 7.88 10.96 15.22; C120 9.27 11.23 15.21; H121 11.03 9.84 15.09; H122 9.19 7.87 14.97; H123 6.75 9.02 15.12; H124 7.09 11.69 15.33; H125 9.74 12.19 15.32"}, "reactions": [{"sort": "scission of its Co–C₅H₅ bond", "equation": "CoCp₂ → Co(C₅H₅)* + C₅H₅*", "outcome": "A separate search of ours, for the same reaction on this slab, found a lower path, at the same site or an equivalent one. The top that is given is its highest saddle. That path's product lies at about -1.9 eV in r²SCAN+rVV10, but the products that are given are the first search's. Any doubts or notes on a saddle or a path are the first search's. The product has a lower form, which a learned potential found and DFT relaxed, and the way to it wasn't calculated. The reaction energy is that form's.", "doubts": ["Some of these results are doubtful; see the notes after them."], "values": [{"quantity": "barrier, from the bound molecule to the approximate top", "eV": {"r²SCAN+rVV10": 0.59, "optB88-vdW": 0.73, "rev-vdW-DF2": 0.86, "RPBE": 1.04}, "agreement": "The slab's 3 methods with dispersion span 0.27 eV, or 46% of r²SCAN+rVV10's value."}, {"quantity": "energy of the approximate top, from the reactants apart", "eV": {"r²SCAN+rVV10": -0.38, "optB88-vdW": -0.2, "rev-vdW-DF2": 0.07, "RPBE": 1.32}, "agreement": "The slab's 3 methods with dispersion disagree on the sign, and span 0.45 eV, or 118% of r²SCAN+rVV10's value. RPBE, without dispersion, has the opposite sign to r²SCAN+rVV10."}, {"quantity": "reaction energy with all the products on the surface, from the reactants apart", "eV": {"r²SCAN+rVV10": -2.7, "optB88-vdW": -2.84, "rev-vdW-DF2": -2.64, "RPBE": -0.75}, "agreement": "The slab's 3 methods with dispersion agree on the sign, and span 0.20 eV, or 7% of r²SCAN+rVV10's value. RPBE, without dispersion, has the same sign as r²SCAN+rVV10."}], "notes": ["In optB88-vdW the atoms' moments differ much from r²SCAN+rVV10's in the path's end.", "In rev-vdW-DF2 the atoms' moments differ much from r²SCAN+rVV10's in the path's end.", "In RPBE the atoms' moments differ much from r²SCAN+rVV10's in the path's end."], "states": [{"state": "the approximate top", "lengths_Å": {"Co105–C116": 3.1, "Co105–C117": 3.63, "Co105–C118": 3.21, "Co105–C119": 2.21, "Co105–C120": 2.11, "Co105–Ti82": 4.25, "C116–Ti82": 3.2}, "bonded_neighbours_Å": {"Ti82": "N69 2.05, N104 2.10, N103 2.12, N95 2.13, N94 2.14, C120 2.53", "Co105": "C107 2.07, C106 2.10, C108 2.11, C120 2.11, C109 2.18, C110 2.19, C119 2.21", "C116": "H121 1.08, C117 1.40, C120 1.42", "C117": "H122 1.08, C116 1.40, C118 1.40", "C118": "H123 1.08, C117 1.40, C119 1.42", "C119": "H124 1.09, C118 1.42, C120 1.46, Co105 2.21, Ti83 2.59", "C120": "H125 1.10, C116 1.42, C119 1.46, Co105 2.11, Ti82 2.53"}, "bader_charges_e": {"Ti82": 1.87, "Co105": 0.71, "C116": -0.09, "C117": -0.07, "C118": -0.08, "C119": -0.27, "C120": -0.31}, "moments_muB": {"cell": 1.99, "Ti82": -0.02, "Co105": 1.8, "C116": 0.05, "C117": 0.0, "C118": 0.05, "C119": -0.01, "C120": 0.0}, "work_function_eV": 3.55, "dipole_e_Å": -0.65}, {"state": "the settled product", "bonded_neighbours_Å": {"Ti82": "N69 2.04, N103 2.08, N94 2.11, N104 2.14, N95 2.15", "Ti86": "N73 2.04, N93 2.07, N94 2.11, N99 2.13, N95 2.15", "Co105": "N95 1.76, C116 2.06, C117 2.06, C118 2.06, C120 2.06, C119 2.06", "C106": "H111 1.08, C107 1.41, C110 1.41", "C107": "H112 1.08, C106 1.41, C108 1.41", "C108": "H113 1.08, C107 1.41, C109 1.42", "C109": "H114 1.09, C108 1.42, C110 1.42, Ti81 2.64", "C110": "H115 1.09, C106 1.41, C109 1.42"}, "bader_charges_e": {"Ti82": 1.83, "Ti86": 1.84, "Co105": 0.16, "C106": -0.12, "C107": -0.11, "C108": -0.13, "C109": -0.17, "C110": -0.16}, "moments_muB": {"cell": 0.11, "Ti82": -0.03, "Ti86": -0.02, "Co105": 0.2, "C106": 0.0, "C107": 0.0, "C108": 0.0, "C109": 0.0, "C110": 0.0}, "work_function_eV": 3.49, "dipole_e_Å": -0.6}], "vibrations_at_its_top": {"method": "r²SCAN+rVV10, harmonic, with imaginary wavenumbers written as negative", "moving_atoms": "C10H10Co", "zero_point_energy_less_the_reactants_eV": -0.07, "wavenumbers_per_cm": [3227, 3214, 3210, 3204, 3199, 3184, 3156, 3138, 3096, 3012, 1450, 1441, 1429, 1423, 1352, 1346, 1332, 1316, 1257, 1244, 1117, 1109, 1072, 1057, 1051, 1043, 1000, 996, 987, 943, 882, 871, 866, 832, 830, 824, 822, 811, 784, 758, 745, 735, 726, 649, 608, 592, 560, 544, 373, 317, 276, 233, 211, 140, 129, 106, 77, 59, 56, 53, 30, 14, -129]}, "positions_Å": {"the approximate top": "N69 9.94 4.14 10.24; Ti82 9.93 4.17 12.29; Ti83 11.58 6.62 12.29; N94 10.36 2.07 12.39; N95 12.03 4.54 12.31; N103 7.86 3.72 12.37; N104 9.51 6.23 12.26; Co105 11.77 4.41 16.12; C106 12.49 2.60 16.91; C107 12.79 3.70 17.77; C108 13.65 4.59 17.06; C109 13.88 4.03 15.77; C110 13.18 2.79 15.68; H111 11.87 1.75 17.17; H112 12.45 3.82 18.79; H113 14.08 5.50 17.44; H114 14.53 4.45 15.01; H115 13.22 2.09 14.86; C116 8.93 5.20 15.15; C117 8.95 6.58 15.41; C118 10.24 7.07 15.18; C119 11.07 6.00 14.76; C120 10.23 4.81 14.72; H121 8.10 4.53 15.29; H122 8.11 7.16 15.77; H123 10.58 8.09 15.33; H124 12.13 6.07 14.51; H125 10.54 3.79 14.47", "the settled product": "N69 9.94 4.14 10.27; Ti81 8.29 1.63 12.31; Ti82 9.91 4.13 12.31; N94 10.35 2.07 12.34; N95 12.01 4.56 12.21; N103 7.87 3.73 12.40; N104 9.51 6.23 12.37; Co105 12.01 4.56 13.98; C106 9.56 -1.24 14.95; C107 8.16 -1.42 14.99; C108 7.55 -0.14 14.91; C109 8.58 0.83 14.81; C110 9.83 0.14 14.84; H111 10.30 -2.02 15.07; H112 7.64 -2.36 15.13; H113 6.50 0.07 15.03; H114 8.45 1.90 14.92; H115 10.80 0.61 14.94; C116 11.04 5.16 15.70; C117 11.30 3.75 15.74; C118 12.71 3.56 15.64; C119 13.33 4.85 15.53; C120 12.29 5.83 15.57; H121 10.07 5.63 15.76; H122 10.56 2.97 15.85; H123 13.23 2.61 15.67; H124 14.39 5.04 15.50; H125 12.44 6.90 15.55"}, "notes_on_the_results": {"doubts": ["Its top is a saddle that a separate search of ours found, and wasn't converged again here."]}}], "other_sorts_that_were_searched": [{"sort": "scission of one of its C–H bonds at the face's N", "equation": "CoCp₂ → C₁₀H₉Co* + H*, by C–H scission, with the H going to the face's N", "outcome": "DFT followed it, but its top, its product or its rate was unsound, so its values are left out. As calculated it wasn't clearly faster than those that are given, though it might be."}, {"sort": "scission of one of its C–H bonds on the face's metal atoms", "equation": "CoCp₂ → C₁₀H₉Co* + H*, by C–H scission, on the face's metal atoms", "outcome": "The potential ranked it behind those above, so DFT didn't follow it."}], "rates": {"about": "Rates are by transition-state theory, from each named method's energies on r²SCAN+rVV10's structures, with a value for each temperature. The spread is the range of the methods' logarithms. rev-vdW-DF2 and optB88-vdW are close kin, so their agreement shows little. Gases are ideal, with their translation, rigid rotation, symmetry number and spin. Calculated vibrations are r²SCAN+rVV10's harmonic ones, of the whole molecule and of the surface's light atoms that it engages. A small imaginary one counts as real, and any under 50 cm⁻¹ is raised to that. Every site is taken to cover 0.2 nm², to match the calculated one, to ignore its neighbours and to trap each molecule that strikes it while it's empty. Desorption follows from that by detailed balance. “At once” marks a constant over kT/h, about 10¹³ s⁻¹, where this theory fails and no spread is given. A reaction's rate is how fast an unreacted site is converted for good, if that were its only reaction. A product can fall back until its by-product leaves, or until a further step uses it up, which is assumed to take a second. Only the time that a site spends unreacted is counted, so a rate can exceed that step's. The rate includes the wait for a molecule, so it can't exceed the collisions, and methods that all reach that limit may still differ on the barrier. Tunnelling, other conformers and a weakly bound molecule's free gliding are left out, so the spread isn't the whole error. These are single steps on an ideal face, and not rates of growth.", "celsius": [150, 250, 350, 450], "gas_pressure_Pa": 10, "log10_collisions_with_a_site_per_second": [4.3, 4.2, 4.2, 4.2], "the_whole_molecule": {"vibrations": "calculated", "entropy_of_adsorption_J_per_mol_K_at_250_C_and_1_bar": -171, "desorption": {"log10_prefactor_per_second_at_250_C": 16.9, "arrhenius_activation_energy_eV_at_250_C": {"r²SCAN+rVV10": 0.9, "rev-vdW-DF2": 0.71, "optB88-vdW": 0.85}, "log10_rate_constant_per_second": {"r²SCAN+rVV10": [6.2, 8.3, 9.7, 10.6], "rev-vdW-DF2": [8.5, 10.1, 11.2, 11.9], "optB88-vdW": [6.8, 8.8, 10.0, 11.0], "spread": [2.3, 1.8, 1.5, 1.3]}}, "log10_share_of_sites_taken_if_it_did_not_react": {"r²SCAN+rVV10": [-2.0, -4.1, -5.5, -6.5], "rev-vdW-DF2": [-4.2, -5.9, -7.0, -7.8], "optB88-vdW": [-2.5, -4.5, -5.9, -6.8], "spread": [2.2, 1.8, 1.5, 1.3]}}, "reactions": [{"equation": "CoCp₂ → Co(C₅H₅)* + C₅H₅*", "note": "An approximate top stands in for its transition state, so its rate is rough.", "vibrations": "calculated", "over_its_transition_state_from_the_bound_molecule": {"log10_prefactor_per_second_at_250_C": 12.9, "arrhenius_activation_energy_eV_at_250_C": {"r²SCAN+rVV10": 0.55, "rev-vdW-DF2": 0.82, "optB88-vdW": 0.69}, "log10_rate_constant_per_second": {"r²SCAN+rVV10": [6.3, 7.6, 8.4, 9.0], "rev-vdW-DF2": [3.1, 5.0, 6.2, 7.2], "optB88-vdW": [4.6, 6.2, 7.3, 8.1], "spread": [3.2, 2.6, 2.2, 1.8]}}, "log10_reverse_rate_constant_per_second": {"r²SCAN+rVV10": [-13.5, -8.3, -4.8, -2.3], "rev-vdW-DF2": [-18.2, -12.2, -8.1, -5.1], "optB88-vdW": [-17.3, -11.5, -7.5, -4.6], "spread": [4.7, 3.9, 3.3, 2.8]}, "log10_chance_that_a_colliding_molecule_reacts_before_it_leaves": {"r²SCAN+rVV10": [-0.3, -0.8, -1.3, -1.6], "rev-vdW-DF2": [-5.4, -5.2, -5.0, -4.8], "optB88-vdW": [-2.2, -2.5, -2.8, -2.9], "spread": [5.1, 4.4, 3.7, 3.2]}, "log10_rate_per_site_per_second": {"r²SCAN+rVV10": [4.0, 3.4, 2.9, 2.5], "rev-vdW-DF2": [-1.1, -0.9, -0.8, -0.6], "optB88-vdW": [2.1, 1.7, 1.4, 1.3], "spread": [5.1, 4.3, 3.7, 3.1]}}]}, "run_times": ["placing of the adsorbate's starts, by geometry alone: 7 s on 4 vCPUs (Intel Xeon).", "relaxations with a learned potential, and not DFT, 2 runs (125 atoms): 2 to 34 s each on one shared H100.", "anneals by molecular dynamics, and relaxations with a learned potential, and not DFT, 4 runs (125 atoms): 39 to 88 s each on one shared H100.", "search for poses with the learned potential PET-MAD-S 1.6.0 and D3 (125 atoms): 978 s on 16 vCPUs (AMD EPYC).", "r²SCAN+rVV10 relaxation in our DFT code, with the learned potential PET-MAD choosing the steps (104 atoms): 129 s on 16 vCPUs (AMD EPYC).", "r²SCAN+rVV10 single point in our DFT code, with a search for lower electronic states (104 atoms): 693 s on 16 vCPUs (AMD EPYC).", "r²SCAN+rVV10 relaxation of a molecule in our DFT code, with the learned potential PET-MAD choosing the steps (21 atoms): 66 s on 16 vCPUs (AMD EPYC).", "r²SCAN+rVV10 single point of a molecule in our DFT code, with a search for lower electronic states (21 atoms): 39 s on 16 vCPUs (AMD EPYC).", "r²SCAN+rVV10 relaxation in our DFT code, with the learned potential PET-MAD choosing the steps, 7 runs (125 atoms): 468 to 3,680 s each on 32 vCPUs (AMD EPYC, Intel Xeon).", "r²SCAN+rVV10 single point in our DFT code, with a search for lower electronic states, 14 runs (125 atoms): 341 to 1,406 s each on 32 vCPUs (AMD EPYC, Intel Xeon).", "search for the step's paths with the learned potential PET-MAD and D3(BJ), 3 runs (125 atoms): 1,008 to 3,374 s each on 32 vCPUs (AMD EPYC, Intel Xeon).", "r²SCAN+rVV10 search for saddles and their ends in our DFT code, with the learned potential PET-MAD choosing the steps, 6 runs (125 atoms): 3,336 to 47,395 s each on 32 vCPUs (AMD EPYC, Intel Xeon).", "rev-vdW-DF2 single point in our DFT code, with a search for lower electronic states, 3 runs (125 atoms): 354 to 777 s each on 32 vCPUs (Intel Xeon).", "optB88-vdW single point in our DFT code, with a search for lower electronic states, 3 runs (125 atoms): 224 to 266 s each on 32 vCPUs (AMD EPYC, Intel Xeon).", "RPBE single point in our DFT code, with a search for lower electronic states, 3 runs (125 atoms): 180 to 244 s each on 32 vCPUs (AMD EPYC, Intel Xeon).", "rev-vdW-DF2 single point of a molecule in our DFT code, with a search for lower electronic states (21 atoms): 42 s on 16 vCPUs (AMD EPYC).", "optB88-vdW single point of a molecule in our DFT code, with a search for lower electronic states (21 atoms): 30 s on 16 vCPUs (AMD EPYC).", "RPBE single point of a molecule in our DFT code, with a search for lower electronic states (21 atoms): 23 s on 16 vCPUs (AMD EPYC).", "rev-vdW-DF2 single point in our DFT code, with a search for lower electronic states (104 atoms): 355 s on 16 vCPUs (AMD EPYC).", "optB88-vdW single point in our DFT code, with a search for lower electronic states (104 atoms): 550 s on 16 vCPUs (Intel Xeon).", "RPBE single point in our DFT code, with a search for lower electronic states (104 atoms): 293 s on 16 vCPUs (AMD EPYC).", "rev-vdW-DF2 single points on 5 structures in our DFT code, with a search for lower electronic states (125 atoms): 2,980 s on 32 vCPUs (Intel Xeon).", "optB88-vdW single points on 5 structures in our DFT code, with a search for lower electronic states (125 atoms): 4,187 s on 32 vCPUs (Intel Xeon).", "RPBE single points on 5 structures in our DFT code, with a search for lower electronic states (125 atoms): 1,049 s on 32 vCPUs (AMD EPYC).", "r²SCAN+rVV10 search for saddles and their ends in our DFT code, with the learned potential PET-MAD choosing the steps (125 atoms): 879 s on one H100.", "rev-vdW-DF2 single points on 3 structures in our DFT code, with a search for lower electronic states (125 atoms): 2,751 s on 16 vCPUs (Intel Xeon).", "optB88-vdW single points on 3 structures in our DFT code, with a search for lower electronic states (125 atoms): 1,351 s on 16 vCPUs (AMD EPYC).", "RPBE single points on 3 structures in our DFT code, with a search for lower electronic states (125 atoms): 1,187 s on 16 vCPUs (AMD EPYC).", "rev-vdW-DF2 single points on 3 structures in our DFT code, with a search for lower electronic states (125 atoms): 1,804 s on 32 vCPUs (Intel Xeon).", "optB88-vdW single points on 3 structures in our DFT code, with a search for lower electronic states (125 atoms): 2,960 s on 32 vCPUs (Intel Xeon).", "RPBE single points on 3 structures in our DFT code, with a search for lower electronic states (125 atoms): 709 s on 32 vCPUs (AMD EPYC).", "r²SCAN+rVV10 force constants by finite differences in our DFT code, 20 runs (125 atoms): 1,811 to 9,036 s each on 32 vCPUs (AMD EPYC, Intel Xeon).", "r²SCAN+rVV10 force constants by finite differences in our DFT code, 3 runs (21 to 104 atoms): 495 to 1,264 s each on 16 vCPUs (AMD EPYC, Intel Xeon)."]}